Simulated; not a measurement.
{"fragment": "cyclo[CH(SiH2)CHCHCHCH]", "formula": "SiC5H7", "face": "tetragonal MoSi₂(112)", "about": "Part of a network of reactions for the thermal atomic layer deposition of MoSi2 on itself. The slab was cut from the crystal at rev-vdW-DF2's lattice (a = 3.215, c = 7.867 Å), and is 8.3 Å thick, with its lowest 57% of atoms held and Si outermost. In rev-vdW-DF2 it had the lowest surface energy of 19 endings of 9 low-index faces that aren't polar, each in its smallest cell, at chemical potentials midway between those of the film's equilibria with its two neighbouring solids. In rev-vdW-DF2's tests of this slab with Cl, CO and an adatom, a finer k-mesh than the energies' moved an energy of adsorption by up to 0.02 eV (1.8%), a wider cell (where the site was the same) by 0.03 eV (2.3%), and more held layers by 0.09 eV (7.4%), where the percentages are of those energies' mean size. Its outer atoms shift off their symmetric places, in patterns that lie within 0.02 eV a cell of one another. The film is taken to be this form of the crystal, though it may grow in another, or be amorphous.", "method": "Plane-wave PAW DFT. rev-vdW-DF2 made the structures and vibrations, from starts that learned potentials proposed, and r²SCAN+rVV10, optB88-vdW and RPBE are single points on those structures. optB88-vdW is close kin to rev-vdW-DF2, so their agreement shows little, and RPBE has no dispersion, so it binds large fragments too weakly. A star marks what is adsorbed. Each fragment is alone in its cell on a clean face, where a film that grows is crowded and rough. Energies are electronic, with no zero-point energy unless they say so. The slab is Mo24Si60, with its lowest 48 atoms held, in a cell of 1.24 nm² by 25 Å, with a dipole correction. Its k-mesh is 2×2 shifted for structures and 3×3 for energies, which are extrapolated from a Gaussian smearing of 0.2 eV. Each energy had a search for lower electronic states. rev-vdW-DF2's also tested for a magnet, and the other methods have spin only where it found one. Free molecules and solids were relaxed in rev-vdW-DF2 too, in cells and meshes of their own, and each method has one cutoff for them and the slab. Atoms count as bonded within 1.22 times the sum of their covalent radii plus 0.1 Å, and hollows of different stacking aren't told apart. Wavenumbers are with the slab held still, so by the reduced mass the stretch of a bond to one of its atoms is too low, by up to about half where that atom is much the lighter.", "search": "The learned potential PET-MAD relaxed 112 starts, which were made by docking it at random sites. It then tried 96 changes to the lowest. Another learned potential relaxed 144 more starts. DFT relaxed 3 of the proposed structures.", "known_errors": ["Against 9 binding energies of H, O and small molecules on Ru, Rh and Ir, derived from measurements, the mean absolute error was 0.33 eV (29% of the mean size) in rev-vdW-DF2, 0.49 (43%) in r²SCAN+rVV10, 0.33 (29%) in optB88-vdW and 0.29 (25%) in RPBE. In rev-vdW-DF2, all of them were too strong. RPBE's error is mostly that of NH₃ and two alkanes, which it binds too weakly or not at all. In rev-vdW-DF2, 7 differences between them of over 0.2 eV (0.61 on average) were 25% off, and 100% had the right sign. So rev-vdW-DF2 missed our pass mark (0.2 eV and 25%, with differences under 50% off and 85% right in sign). Trends between faces are barely tested. No measured case had a halogen, a precursor or a large ligand, or was on Mo or a compound.", "A random 75 early fragments were searched again, about three times as hard and from another seed. In rev-vdW-DF2 that found a state over 0.1 eV lower (3% of a mean formation energy) in 6 of them, by at most 0.8 eV. The larger ones among them had had about 50 to 65 starts on PET-MAD, where later ones have 112."], "first_starts_that_became_something_else_on_PET-MAD": {"cyclo[CH(SiH)CHCHCHCH]* + H*": 11, "[CH]1[CH][CH]2[SiH2][CH]2[CH]1*": 10, "cyclo[CCHCH(SiH2)CHCH]* + H*": 3, "(Cp)* + SiH* + H*": 1, "others": 1}, "formation_energy_eV": {"reaction": "SiH4(g) + 5 CH4(g) → cyclo[CH(SiH2)CHCHCHCH]* + 8.5 H2(g)", "rev-vdW-DF2": 4.03, "r²SCAN+rVV10": 4.67, "optB88-vdW": 4.08, "RPBE": 6.09, "range": "2.06 eV, 44% of their mean size (0.64 eV without RPBE)", "signs": "agree"}, "in_rev-vdW-DF2": {"bonded": "Si to 1 Mo and 2 Si; C to 1 Si (×4)", "bonds_to_the_slab_Å": {"Si1–Mo(s)": [2.63], "Si1–Si(s)": [2.86, 2.93], "C6–Si(s)": [1.95], "C8–Si(s)": [1.96], "C10–Si(s)": [2.01], "C12–Si(s)": [1.93]}, "own_bonds_Å": {"Si1–H2": 1.51, "Si1–H3": 1.52, "Si1–C4": 1.93, "C4–C6": 1.55, "C6–C8": 1.54, "C8–C10": 1.53, "C4–C12": 1.55, "C10–C12": 1.56}, "bader_charge_e": -2.3, "bader_charges_e": {"Si1": 1.82, "C4": -0.59, "C6": -0.59, "C8": -0.56, "C10": -0.53, "C12": -0.6}, "work_function_eV": {"clean": 4.58, "with_it": 4.25}, "d_band_centre_of_the_bonded_atoms_when_clean_eV": -0.28, "largest_move_of_a_slab_atom_Å": 0.96, "poses_and_their_eV_above_it_on_the_structures_mesh": [["Si to 1 Mo and 2 Si; C to 1 Si (×4)", 0.0], ["Si to 1 Mo and 2 Si; H to 1 Si; C to 1 Si (×2)", 0.47]], "structure_Å": "Si1 0.00 0.00 1.53; H2 -1.30 0.50 2.11; H3 1.06 0.92 2.10; C4 0.23 -1.76 2.30; H5 0.22 -1.69 3.41; C6 -0.97 -2.59 1.80; H7 -1.78 -2.63 2.54; C8 -0.43 -3.99 1.44; H9 -0.96 -4.79 1.98; C10 1.08 -4.03 1.70; H11 1.32 -4.55 2.65; C12 1.50 -2.52 1.82; H13 2.34 -2.40 2.52; Mo(s) 0.13 -0.38 -1.07; Si(s) -0.68 2.06 -0.44; Si(s) -1.65 -1.86 0.12; Si(s) -0.87 -4.54 -0.39; Si(s) 1.83 -5.05 0.15; Si(s) 2.08 -1.80 0.12"}, "doubts": ["Some of these results are doubtful; see the notes after them."], "notes_on_the_results": {"doubts": ["It moves an atom of the slab by 0.96 Å, so it doesn't simply lie on the face as that was cut.", "In DFT 1 of its 3 starts didn't stay whole, and the lowest of those became cyclo[CH(SiH)CHCHCHCH]* + H*, so this minimum may be a high and short-lived one, whose energy is no guide to how strongly the face binds it."]}, "run_times": ["a search for a fragment's poses with the learned potential PET-MAD (97 atoms): 1,233 s on 16 vCPUs (Intel Xeon).", "relaxations with a learned potential, and not DFT (97 atoms): 29 s on one shared H100.", "rev-vdW-DF2 relaxation of a slab, 4 runs (84 to 97 atoms): 23 to 152 s each on 16 vCPUs (AMD EPYC).", "rev-vdW-DF2 single point on a slab, with a search for lower electronic states, 3 runs (84 to 97 atoms): 16 to 362 s each on 16 vCPUs (AMD EPYC).", "r²SCAN+rVV10 single point on a slab, with a search for lower electronic states, 2 runs (84 to 97 atoms): 92 to 112 s each on 16 vCPUs (AMD EPYC).", "optB88-vdW single point on a slab, with a search for lower electronic states, 2 runs (84 to 97 atoms): 29 to 145 s each on 16 vCPUs (AMD EPYC, Intel Xeon).", "RPBE single point on a slab, with a search for lower electronic states, 2 runs (84 to 97 atoms): 41 to 49 s each on 16 vCPUs (AMD EPYC, Intel Xeon).", "rev-vdW-DF2 force constants of an adsorbate by finite differences in the DFT code, 3 runs (97 atoms): 274 to 933 s each on 16 vCPUs (AMD EPYC, Intel Xeon)."]}